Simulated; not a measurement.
{"formula": "CaIn2S4", "space_group": "Imma", "property": "effective masses", "method": {"name": "r²SCAN without spin–orbit coupling or phonons, as the bare bands' conductivity masses, averaged over each edge's carriers at 300 K", "program": "The DFT code and BoltzTraP2 26.3.1", "known_error": "In our tests against HSE06 with spin–orbit coupling, r²SCAN's mean masses were 8% off for the electrons of 12 semiconductors and 13% off for the holes of nine, which were mostly too light."}, "notes": ["A carrier's mass is the harmonic mean over directions.", "The distance to the next band is the least at one k-point, among the states within 0.1 eV of the edge."], "structure": {"cell": {"a": 7.75, "b": 7.957, "c": 10.994}, "sites": [["Ca", "4c", 0.25, 0.25, 0.25], ["In", "4a", 0, 0, 0], ["In", "4e", 0, 0.25, 0.6381], ["S", "8h", 0, 0.0064, 0.2368], ["S", "8i", 0.2342, 0.25, 0.997]], "relaxed_in": "r²SCAN", "starting_structure": "a calculated one from the Materials Project"}, "values": {"electron_mass_mₑ": 0.16, "electron_masses_by_direction_mₑ": {"along a": 0.14, "along c": 0.17, "along b": 0.19}, "electron_density_of_states_mass_mₑ": 0.16, "effective_density_of_conduction_states_at_300_K_per_cm3": 1.6e+18, "conduction_bottom_at": "Γ", "distance_to_the_next_conduction_band_eV": 0.8, "hole_mass_mₑ": 0.88, "hole_masses_by_direction_mₑ": {"along a": 0.35, "along c": 2.4, "along b": 5.8}, "hole_density_of_states_mass_mₑ": 1.7, "effective_density_of_valence_states_at_300_K_per_cm3": 5.5e+19, "valence_top_at": "Γ", "distance_to_the_next_valence_band_eV": 0.21}, "ground_state": {"method": "r²SCAN", "program": "dft", "energy_above_hull_meV_per_atom": 45, "magnetic_order": "none"}, "notes_on_the_results": {"notes": ["The remaining notes are on the crystal's structure and ground state.", "At its size, the gap in r²SCAN is typically 20 to 40% too narrow, by our tests, and can be under half the real one."]}, "run_times": {"this_property": ["r²SCAN single point with band energies, 6 runs (14 atoms, 4×4×4 k-mesh): from 6 s (bands at 38 k-points) to 16 s (bands at 320 k-points) on 16 vCPUs, summing to 71 s.", "BoltzTraP2, band interpolation and Boltzmann transport (14 atoms, 6 bands, 400 irreducible k-points): 20 s on 4 vCPUs (AMD EPYC).", "Together these used 20 vCPU-minutes."]}}